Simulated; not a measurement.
{"reaction": "Mo(NMe2)5 → Mo(NMe2)4 + NMe2", "what": "Loss of NMe2 from pentakis(dimethylamido)molybdenum as a radical, in the gas", "ligands": {"NMe2": "dimethylamido"}, "about": "Each species is calculated as one uncharged molecule in vacuum, in its lowest form found, whatever its form in a real solid, liquid or vapour. Molecules are chosen to fill series, and some have never been made.", "series": ["Loss of NMe2 from M(NMe2)5 as a radical, in the gas", "Loss of X from MoX5 as a radical, in the gas", "Loss of NMe2 from Mo(NMe2)ₙCl₅₋ₙ as a radical, in the gas", "Loss of NMe2 from Mo(NMe2)ₙ as a radical, in the gas"], "method": {"program": "The DFT code, in Gaussian basis sets, with all electrons and scalar relativity (X2C).", "structures": "Shapes, conformers and spins were searched with the learned potential OrbMol-v2. The lowest few of each spin were then relaxed in PBE0-D3(BJ), which also gave the harmonic vibrations. That used x2c-TZVPPall on C and H, and the energies' basis on other atoms.", "energies": "Single points on those structures, each with a search for lower electronic states, in x2c-TZVPPall (quadruple zeta from K on) with added diffuse functions, and with no counterpoise correction. Open shells are unrestricted, and so is a singlet where that lowers it. Each species has the spin that is lowest in ωB97M-V, which is the main method. ωB97M(2) is a double hybrid. Its second-order term can fail badly for a partly filled d shell, above all in the first row.", "thermal_terms": "An ideal gas at 1 bar, of rigid rotors with PBE0-D3(BJ)'s unscaled harmonic vibrations. The entropy of modes under about 100 cm⁻¹ is damped by Grimme's formula. Only one conformer counts, so entropies and free energies of floppy molecules are rough. All the methods share these terms, and the spin–orbit shift.", "charges_and_bond_orders": "Intrinsic charges and spin populations come from the DFT code's own form of intrinsic atomic orbitals, and bond orders are Wiberg–Mayer indices in similar orbitals.", "spin_orbit_coupling": "Its shift is that of self-consistent two-component PBE0, in a triple-zeta basis with spin–orbit core potentials on heavy atoms. A light degenerate radical has its first-order lowering instead, and a free F, Cl or Br atom has its hydride's shift plus that lowering (an atom's from the DFT code's built-in PBE atom)."}, "check_against_measurements": "This reaction counts as unchecked, as the check had too few cases like it. On 30 measured transition metals' bond enthalpies (nearly all to F, Cl or methyl, and none of them to Zr or Hf), ωB97M-V is off by a mean of 18 kJ/mol (4.8%), and passes the marks that were set beforehand.", "check_of_the_search": "Of 139 random reactions that were searched again, with 2.5 times the effort and other random starts, 0 of 263 species and 2 of 32 saddles came out over 4 kJ/mol lower. The largest fall in a barrier was 41 kJ/mol (13%). The reaction enthalpies moved by a mean of 0.1 kJ/mol (0.04%). That leaves out 1 whose repeat hadn't ended.", "products_less_reactants": {"enthalpy_at_298_K_kJ_per_mol": {"ωB97M-V": 108.4, "PBE0-D3(BJ)": 118.8, "r²SCAN-D4": 142.1, "ωB97M(2)": 140.0}, "agreement": "The 4 values agree on its sign. They span 34 kJ/mol, or 31% of ωB97M-V's.", "its_parts_kJ_per_mol": {"ωB97M-V electronic energy": 122.4, "spin–orbit shift": -0.1, "PBE0-D3(BJ) zero-point energy": -18.8, "heating to 298 K": 5.0}, "PBE0-D3(BJ)_entropy_at_298_K_J_per_mol_K": 199, "ωB97M-V_Gibbs_energy_at_1_bar_kJ_per_mol": {"298 K": 49, "500 K": 11, "700 K": -26}, "D3(BJ)_dispersion's_part_of_PBE0's_value_kJ_per_mol": 35.8}, "the_broken_bond_in_PBE0-D3(BJ)": {"ligand": "NMe2", "distances_Å": {"Mo–N": 2.013}, "bond_order": 0.86, "relaxed_force_constant_N_per_m": 257, "ligand's_intrinsic_charge_e": -0.31, "ligand's_Bader_charge_e": -0.47, "electronic_energy_to_part_the_unrelaxed_fragments_kJ_per_mol": 308, "their_relaxation_afterwards_kJ_per_mol": {"the rest": -171, "the ligand": -4}}, "ceilings_on_the_rate": {"method": "A rough ceiling, as no path was searched: the equilibrium constant, times the rate at which the two products would rejoin if every collision of hard spheres 5 Å across did so, and at most kT/h. A barrier to rejoining, a change of spin or the need to line up makes the real rate lower, perhaps by powers of ten. It's the forward rate alone, in the high-pressure limit, so a small molecule at a reactor's pressure can be far slower, and a surface far faster. The rates aren't checked against measurements, and an error of 10 kJ/mol changes one 8-fold at 300 °C. The methods share their entropies, whose error can be tenfold too, and isn't in the spread.", "200 °C": {"log10_of_the_rate_per_s": {"ωB97M-V": 8.1, "PBE0-D3(BJ)": 6.9, "r²SCAN-D4": 4.3, "ωB97M(2)": 4.6}, "spread_across_methods_in_powers_of_ten": 3.7, "in_ωB97M-V": {"set_by": "the products' parting", "ΔH_kJ_per_mol": 107, "log10_of_the_prefactor_of_exp(−ΔH/RT)_per_s": 19.9}}, "300 °C": {"log10_of_the_rate_per_s": {"ωB97M-V": 10.0, "PBE0-D3(BJ)": 9.1, "r²SCAN-D4": 6.9, "ωB97M(2)": 7.1}, "spread_across_methods_in_powers_of_ten": 3.1, "in_ωB97M-V": {"set_by": "the products' parting", "ΔH_kJ_per_mol": 106, "log10_of_the_prefactor_of_exp(−ΔH/RT)_per_s": 19.7}}, "400 °C": {"log10_of_the_rate_per_s": {"ωB97M-V": 11.4, "PBE0-D3(BJ)": 10.6, "r²SCAN-D4": 8.8, "ωB97M(2)": 8.9}, "spread_across_methods_in_powers_of_ten": 2.6, "in_ωB97M-V": {"set_by": "the products' parting", "ΔH_kJ_per_mol": 105, "log10_of_the_prefactor_of_exp(−ΔH/RT)_per_s": 19.5}}}, "species": [{"species": "Mo(NMe2)5", "name": "pentakis(dimethylamido)molybdenum", "formula": "C10H30MoN5", "spin": "doublet", "⟨S²⟩_in_ωB97M-V": 0.757, "starts_relaxed": {"by the learned potential": 40, "by DFT, until clearly higher": 1}, "in_PBE0-D3(BJ)": {"bonds_to_the_centre": [{"ligand": "NMe2", "count": 4, "distances_Å": {"Mo–N": 2.004}, "bond_order": 0.84, "relaxed_force_constant_N_per_m": 250, "ligand's_intrinsic_charge_e": -0.29}, {"ligand": "NMe2", "count": 1, "distances_Å": {"Mo–N": 1.948}, "bond_order": 1.01, "relaxed_force_constant_N_per_m": 304, "ligand's_intrinsic_charge_e": -0.21}], "angles_degrees": {"N–Mo–N": [88, 89, 95, 107, 146, 170]}, "centre's_charge_e": {"intrinsic": 1.41, "Bader": 2.23}, "centre's_intrinsic_spin_population": 0.93, "dipole_moment_D": 0.29, "highest_filled_level_eV": -4.56, "orbital_gap_eV": 3.06, "zero_point_energy_kJ_per_mol": 1078.7, "entropy_at_298_K_J_per_mol_K": 666, "strongest_harmonic_infrared_bands_[cm⁻¹,km/mol]": [[975, 314], [988, 457], [2971, 744], [2976, 445], [3008, 334]], "atoms_Å": "Mo 0.000 0.000 0.000; C -1.821 -2.329 0.998; N -0.532 -1.840 0.590; C 0.470 -2.863 0.765; H -1.786 -2.736 2.020; H -2.172 -3.148 0.350; H -2.562 -1.533 0.983; H 1.454 -2.503 0.455; H 0.241 -3.760 0.173; H 0.546 -3.192 1.812; C -2.369 1.819 0.228; N -1.823 0.608 -0.323; C -2.770 -0.106 -1.137; H -1.613 2.369 0.785; H -3.196 1.593 0.916; H -2.771 2.481 -0.554; H -3.045 0.487 -2.020; H -2.350 -1.048 -1.486; H -3.699 -0.324 -0.590; C 0.356 -2.112 -2.212; N 0.678 -0.788 -1.724; C 1.552 -0.170 -2.695; H 1.239 -2.768 -2.246; H -0.406 -2.587 -1.602; H -0.024 -2.046 -3.240; H 2.518 -0.693 -2.763; H 1.739 0.869 -2.456; H 1.102 -0.213 -3.697; C 2.264 1.947 -0.282; N 0.859 1.731 -0.531; C 0.305 2.841 -1.258; H 2.695 1.111 0.272; H 2.436 2.860 0.305; H 2.835 2.065 -1.214; H -0.721 2.638 -1.555; H 0.884 3.047 -2.170; H 0.322 3.769 -0.664; C 0.814 1.722 2.420; N 0.435 0.417 1.921; C 0.431 -0.490 3.046; H 1.849 1.738 2.792; H 0.171 1.996 3.267; H 0.708 2.486 1.656; H -0.194 -0.091 3.857; H 0.043 -1.462 2.770; H 1.440 -0.622 3.463"}}, {"species": "Mo(NMe2)4", "name": "tetrakis(dimethylamido)molybdenum", "formula": "C8H24MoN4", "spin": "singlet", "spins_tried": ["singlet", "triplet"], "starts_relaxed": {"by the learned potential": 66, "by DFT, until clearly higher": 3}, "in_PBE0-D3(BJ)": {"bonds_to_the_centre": [{"ligand": "NMe2", "count": 4, "distances_Å": {"Mo–N": 1.934}, "bond_order": 0.99, "relaxed_force_constant_N_per_m": 339, "ligand's_intrinsic_charge_e": -0.28}], "angles_degrees": {"N–Mo–N": [109, 110]}, "centre's_charge_e": {"intrinsic": 1.11, "Bader": 1.9}, "dipole_moment_D": 0.0, "highest_filled_level_eV": -3.98, "orbital_gap_eV": 3.64, "zero_point_energy_kJ_per_mol": 857.1, "entropy_at_298_K_J_per_mol_K": 585, "strongest_harmonic_infrared_bands_[cm⁻¹,km/mol]": [[973, 242], [984, 165], [2972, 979], [3010, 352], [3109, 153]], "atoms_Å": "Mo 0.000 0.000 0.000; C -0.675 2.126 1.977; N 0.197 1.696 0.908; C 1.407 2.483 0.855; H -1.002 3.164 1.826; H -0.179 2.082 2.957; H -1.565 1.496 2.016; H 2.061 2.119 0.060; H 1.965 2.449 1.802; H 1.183 3.540 0.649; C 0.157 -1.987 2.215; N 0.817 -1.376 1.085; C 2.239 -1.632 1.092; H -0.909 -1.752 2.205; H 0.575 -1.644 3.173; H 0.261 -3.081 2.190; H 2.447 -2.708 1.011; H 2.717 -1.133 0.247; H 2.718 -1.278 2.016; C 0.807 1.239 -2.587; N 0.858 0.075 -1.731; C 1.284 -1.101 -2.453; H 0.139 1.090 -3.448; H 0.452 2.106 -2.027; H 1.802 1.479 -2.986; H 0.631 -1.320 -3.311; H 1.284 -1.971 -1.794; H 2.303 -0.977 -2.846; C -2.850 0.606 -0.617; N -1.874 -0.397 -0.261; C -2.374 -1.734 -0.484; H -2.437 1.605 -0.468; H -3.752 0.518 0.005; H -3.170 0.519 -1.665; H -1.608 -2.472 -0.237; H -2.679 -1.893 -1.529; H -3.252 -1.938 0.144"}}, {"species": "NMe2", "name": "dimethylaminyl radical", "formula": "C2H6N", "smiles": "C[N]C", "spin": "doublet", "⟨S²⟩_in_ωB97M-V": 0.754}], "run_times": ["search over shapes, conformers and spins, with the learned potential OrbMol-v2, 3 runs (9 to 46 atoms): 11 to 768 s each on 4 vCPUs (AMD EPYC).", "PBE0-D3(BJ) relaxations and vibrations, in the DFT code, 2 runs (37 to 46 atoms): 632 to 7,811 s each on 16 vCPUs (AMD EPYC).", "single points in four functionals, with PBE0's charges and bond orders, in the DFT code, 2 runs (37 to 46 atoms): 701 to 771 s each on 16 vCPUs (AMD EPYC).", "PBE0-D3(BJ) relaxations and vibrations, in the DFT code (9 atoms): 16 s on 4 vCPUs (AMD EPYC).", "single points in four functionals, with PBE0's charges and bond orders, in the DFT code (9 atoms): 31 s on 4 vCPUs (AMD EPYC).", "PBE0 single points without and with spin–orbit coupling, in the DFT code, 2 runs (37 to 46 atoms): 47 to 352 s each on 16 vCPUs (AMD EPYC).", "PBE0 single points without and with spin–orbit coupling, in the DFT code (9 atoms): 23 s on 4 vCPUs (AMD EPYC).", "PBE0-D3(BJ) single points of the two unrelaxed fragments, in the DFT code (37 atoms): 109 s on 16 vCPUs (AMD EPYC)."]}